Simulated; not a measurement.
{"formula": "Co2PaO4", "space_group": "Imma", "property": "magnetic ground state among collinear orders", "method": {"name": "r²SCAN+U (U = 2.3 eV on Co)", "program": "dft", "known_error": "On oxides and halides with a U in our tests, it told rightly whether a magnet has a net moment or is an antiferromagnet in 158 of 184, missed measured ordered moments by 0.3 μB on average, and gave an order to 10 of 11 that really have none."}, "notes": ["The moments are spins alone, and a site's is that within a sphere whose radius is about 0.4 of its atom's shortest bond.", "A label such as Co2 counts that element's sites, in the structure's order.", "The values with spin–orbit coupling rest on a further run, with no atom moved and the spins started along c. All the others leave it out.", "Few compounds of Pa have been made, so a missing competing phase is likelier than usual.", "In our tests on oxides, the gap in r²SCAN with a U missed measured ones by 0.5 eV on average, and was about as often too wide as too narrow.", "With a U, an order of the d orbitals can distort a crystal far more than it really does."], "caution": "Some of these results are doubtful; see the notes after them.", "values": {"magnetic_order": "ferromagnetic", "kind_of_order_is_decided_in_this_method": true, "net_moment_μB_per_formula_unit": 5.0, "magnetisation_T": 0.73, "site_moments_μB": {"Co2": 2.56, "Co1": 1.97, "O2": 0.06, "O1": 0.07}, "with_spin_orbit": {"sizes_of_spin_moments_μB": {"Co": {"from": 1.97, "to": 2.56}}, "net_spin_moment_μB_per_formula_unit": 5.0}, "without_it_on_the_same_k_points": {"sizes_of_spin_moments_μB": {"Co": {"from": 1.97, "to": 2.56}}, "net_spin_moment_μB_per_formula_unit": 5.0}, "list_of_orders": [{"order": "parallel spins", "energy_meV_per_magnetic_atom": 0}, {"order": "spins opposed in 1/4 of the Co1–Co2 pairs at 2.96 Å, half of the Co2–Co2 pairs at 3.44 Å and half of the Co1–Co1 pairs at 3.44 Å", "energy_meV_per_magnetic_atom": 6.4}, {"order": "spins opposed in half of the Co1–Co2 pairs at 2.96 Å, all of the Co2–Co2 pairs at 3.44 Å and all of the Co1–Co1 pairs at 3.44 Å", "energy_meV_per_magnetic_atom": 11.2}, {"order": "spins opposed in all of the Co1–Co2 pairs at 2.96 Å, none of the Co2–Co2 pairs at 3.44 Å and none of the Co1–Co1 pairs at 3.44 Å", "energy_meV_per_magnetic_atom": 28}]}, "structure": {"cell": {"a": 6.885, "b": 6.885, "c": 6.707}, "sites": [["Co", "4a", 0, 0, 0], ["Co", "4c", 0.25, 0.25, 0.25], ["Pa", "4e", 0, 0.25, 0.6377], ["O", "8h", 0, 0.0652, 0.3115], ["O", "8i", 0.1931, 0.25, 0.9445]], "relaxed_in": "r²SCAN+U (U = 2.3 eV on Co)", "starting_structure": "a calculated one from the Alexandria database"}, "ground_state": {"method": "r²SCAN+U", "program": "dft", "energy_above_hull_meV_per_atom": 131}, "notes_on_the_results": {"notes": ["By their coarse meshes of k-points, the list's energies can be several meV off.", "The crystal's relaxation began in space group I4_1/amd with 14 atoms in the primitive cell, and didn't keep that symmetry.", "The lowest calculated mixture of competing phases rests on the fitted energy of Co, with which that metal's compounds are usually off by 0.1 eV for each of its atoms, and seldom by over 0.3. Alloys and other metal-rich compounds of Co are left out in r²SCAN+U, and one of them might lower the mixture.", "This is the lowest state found from 12 collinear starts. The list's distances and energies, per Co, are from rougher runs with fewer k-points, on the structure relaxed from parallel spins. With the two compared states relaxed and with the full k-points, the best other state lies 5.7 meV per Co higher. The list leaves out further states, from +12.7 up.", "The electrons with a U may settle in several states, and this is the lowest that a search found in this cell. The orbitals with a U have less symmetry than the starting structure, and the atoms were free to follow. A run that starts from free atoms' orbitals, with high parallel spins, ends instead in a metal. That lies 11 meV per atom above the lowest state that a search of the orbitals finds, with both on a starting guess that a learned potential had relaxed and DFT hadn't."]}}